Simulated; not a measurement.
{"formula": "Sc3Hf3MnSb2", "space_group": "P-62m", "property": "orbital make-up of the electronic states", "method": {"name": "r²SCAN, with Löwdin's projections of the states", "program": "our DFT code", "known_error": "In our tests on 61 crystals, our DFT code and VASP agreed within 0.05 eV on a centre and 1 point on a share nine times in ten, but another choice of orbitals often changes a share by 10 to 60% of itself, and typically moves a centre by 0.1 eV, or by 0.3 for an early metal's d and 0.7 for a metal's p."}, "notes": ["Our DFT code projects the states on free atoms' orbitals, made orthogonal by Löwdin's method, and our own script averages over energy, so counts and shares are approximate.", "A shell's centre is the mean energy of the middle 80% of its filled states, over all its element's atoms, and its marks are the means around their 10% and 90% points. Its count includes its share of the bonds, so a formally empty shell has one too.", "Energies are from the Fermi level, and states are counted down to −12 eV, or −17 for Sc 3d, Hf 5d, Sb 5s and Sb 5p. A shell may have gaps between its marks, so its centre is a mean and needn't be a level. Weight in a distant band can pull a mark far out, and the centre too.", "Densities of states are of both spins, and are converged to about 5%, except beside narrow peaks and in dips. Those at the Fermi level are averaged over about 0.1 eV, so beside a steep edge they take in its tail.", "The rest of the states lies in shells that aren't named, such as most elements' outer s, or in no orbital, as between the atoms. Most metals' empty p shells aren't projected on, so their neighbours' counts and shares take in part of that weight.", "The d shell of Sc is wide enough to take in part of the neighbours' states, so its weight in the filled states and at the Fermi level can be too high.", "These states are calculated without spin–orbit coupling, which would split Hf 5d and Sb 5p.", "The remaining notes are on the crystal's structure and ground state.", "r²SCAN can give a metal moments that are too large, or that the real one lacks, and can choose the wrong order."], "values": {"filled_shells": {"Sc 3d": {"electrons_per_atom": 1.8, "centre_eV": -1.54, "lower_mark_eV": -4.7, "upper_mark_eV": -0.2}, "Hf 5d": {"electrons_per_atom": 3.1, "centre_eV": -1.69, "lower_mark_eV": -4.0, "upper_mark_eV": -0.3}, "Mn 3d": {"electrons_per_atom": 5.7, "centre_eV": -2.32, "lower_mark_eV": -3.1, "upper_mark_eV": -0.8}, "Sb 5s": {"electrons_per_atom": 1.5, "centre_eV": -10.05, "lower_mark_eV": -10.6, "upper_mark_eV": -7.6}, "Sb 5p": {"electrons_per_atom": 3.9, "centre_eV": -3.28, "lower_mark_eV": -4.9, "upper_mark_eV": -1.3}}, "states_at_the_fermi_level_per_eV_per_atom": 0.85, "mean_states_per_eV_per_atom_in_ranges_from_the_fermi_level": {"−1.5 to 0 eV": 0.92, "−0.3 to 0 eV": 0.85, "0 to 0.3 eV": 0.64, "0 to 1.5 eV": 0.85}, "shares_at_the_fermi_level_percent": {"Hf 5d": 44, "Sc 3d": 36, "Mn 3d": 7, "Sb 5p": 3, "the rest": 9}, "states_at_the_fermi_level_per_eV_per_atom_of_its_element": {"Sc 3d": 0.93, "Hf 5d": 1.12, "Mn 3d": 0.53, "Sb 5s": 0.008, "Sb 5p": 0.12}}, "structure": {"cell": {"a": 7.618, "c": 3.949}, "sites": [["Sc", "3f", 0.3959, 0, 0], ["Hf", "3g", 0.7693, 0, 0.5], ["Mn", "1a", 0, 0, 0], ["Sb", "2d", "1/3", "2/3", 0.5]], "relaxed_in": "r²SCAN", "starting_structure": "a calculated one from the Open Quantum Materials Database"}, "ground_state": {"method": "r²SCAN", "program": "our DFT code", "energy_above_hull_meV_per_atom": 50, "magnetic_order": "ferromagnetic"}, "notes_on_the_results": {"notes": ["Within 1.5 eV of the Fermi level the density of states, per eV and atom and averaged over about 0.1 eV, is highest (1.17) at −1.40 eV. Within 1.5 eV of the Fermi level it is lowest (0.61) at +0.15 eV."]}, "run_times": {"this_property": ["Our DFT code, r²SCAN single point with density of states (9 atoms, 324 k-points, 1,700-point k-mesh for the density of states, spin-polarised): 80 s on 16 vCPUs (AMD EPYC)."]}}